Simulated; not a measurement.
{"formula": "La6SiSe3S2", "space_group": "C2/m", "property": "surface energy and work function", "of": {"face": "(1 0 0)", "termination": "La2SeS, with La2SiSe at 3.03 Å beneath it as cut"}, "method": {"name": "r²SCAN+rVV10 on a slab", "program": "dft", "known_error": "In our r²SCAN tests, work functions were 0.2 eV too low on average and up to 0.7 (37 faces of 16 crystals), and five elements' mean surface energies within 21% of measurement; compounds' are untested."}, "notes": ["The surface stress is rough: in our test on one face of a metal, it went from 0.8 to 1.9 N/m with the mesh and the thickness.", "The cut breaks 5.5 La–S (2.94 Å) and 5.5 La–Se (3.08 Å) bonds per nm², for the two new faces together.", "The slab is bare and stoichiometric. A learned potential (PET-OMat) chose its cut and starting positions, from which r²SCAN+rVV10 relaxed it. A reconstruction may have been missed, and no other thickness was tried."], "structure": {"cell": {"a": 18.692, "b": 4.268, "c": 8.563, "beta": 104.11}, "sites": [["La", "4i", 0.1633, 0, 0.0901], ["La", "4i", 0.1697, 0, 0.5742], ["La", "4i", 0.4968, 0, 0.7561], ["Si", "2a", 0, 0, 0], ["Se", "2c", 0, 0, 0.5], ["Se", "4i", 0.3333, 0, 0.1693], ["S", "4i", 0.332, 0, 0.6654]], "relaxed_in": "r²SCAN+rVV10", "starting_structure": "a calculated one from the Alexandria database", "slab": {"atoms": 24, "thickness_A": 18.1, "surface_cell": {"a": 4.27, "b": 8.56, "gamma": 90.0}}}, "values": {"surface_energy_J_per_m2": 0.71, "work_function_eV": 2.28, "tensile_surface_stress_averaged_over_directions_N_per_m": 1.2, "outer_atoms_move_out_from_slab_middle_A": {"La": {"least": -0.22, "greatest": -0.07}, "Se": 0.16, "S": 0.04}}, "ground_state": {"method": "r²SCAN+rVV10", "program": "dft", "energy_above_hull_meV_per_atom": 18, "magnetic_order": "none"}, "run_times": {"this_property": ["The learned potential PET-OMat, first guess at the structure, which DFT may not use (12 atoms): 12 s on 4 vCPUs (AMD EPYC).", "The learned potential PET-OMat, screening and relaxations of candidate slabs, 3 runs (at most 112 atoms): from 31 s (1 face) to 3.2 min (17 faces) on 16 vCPUs, summing to 4.7 min.", "r²SCAN+rVV10 relaxation in a fixed cell, 5 runs (cell with vacuum): from 25 s (24 atoms, 45 k-points, 5 steps) to 4.2 min (48 atoms, 18 k-points, 5 steps) on 16 vCPUs, summing to 8.4 min.", "r²SCAN+rVV10 single point, 9 runs: from 24 s (24 atoms, 91 k-points, cell with vacuum) to 4.0 min (48 atoms, 39 k-points, cell with vacuum) on 16 vCPUs, summing to 15 min.", "Together these used 7.5 vCPU-hours.", "These runs were for 5 cuts of its faces together."]}}